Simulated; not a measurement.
{"formula": "NaV2O4", "space_group": "P-1", "property": "sound speeds, the Debye temperature, and rough estimates of the thermal conductivity", "method": {"name": "Christoffel's equation for sound, starting from the crystal as relaxed in PBE+D3", "program": "dft", "run_in": "PBE+D3", "by_quantity": ["Debye temperature, longitudinal speed of sound, transverse speed of sound: PBE+D3, from the elastic constants"], "in_general": "The elastic constants, from strained cells in the ground state's own method, give the speeds and the Debye temperature. Cahill's model gives the conductivity of a glass, and Slack's formula a rough one for the crystal, with no scattering calculated and the anharmonicity guessed from Poisson's ratio. In our test on 51 measured crystals, with r²SCAN's elastic constants, Slack's was typically off by a factor of 2.6, either way. The ground state's own program gives the stresses. Our own scripts fit the elastic constants to them, and apply the published formulas.", "caveats": ["The ground state's runs didn't search the filling of the open d or f shell, so a state of lower energy, perhaps with a gap, may have been missed."]}, "structure": {"cell": {"a": 4.9, "b": 5.683, "c": 6.007, "alpha": 104.69, "beta": 99.68, "gamma": 90.08}, "sites": [["Na", "2i", 0.2033, 0.2521, 0.4996], ["V", "2i", 0.2385, 0.3703, 0.0096], ["V", "2i", 0.2433, 0.8841, 0.9973], ["O", "2i", 0.0407, 0.0739, 0.7977], ["O", "2i", 0.0453, 0.5707, 0.801], ["O", "2i", 0.4497, 0.6739, 0.171], ["O", "2i", 0.457, 0.1758, 0.1921]], "relaxed_in": "PBE+D3", "starting_structure": "a measured one from the Crystallography Open Database"}, "values": {"longitudinal_sound_speed_of_a_polycrystal_in_km/s": 6.05, "shear_sound_speed_of_a_polycrystal_in_km/s": 3.34, "Debye_mean_of_the_sound_speeds_in_km/s": 3.35, "highest_sound_speed_in_any_direction_in_km/s": 8.14, "lowest_sound_speed_in_any_direction_in_km/s": 1.62, "acoustic_impedance_of_a_polycrystal_in_MRayl": 23.8, "Debye_temperature_from_the_elastic_constants_in_K": 444, "least_lattice_thermal_conductivity_at_300_K_by_Cahill's_model_in_W/(m_K)": 1.18, "lattice_thermal_conductivity_at_300_K_by_Slack's_formula_in_W/(m_K)": null}, "notes_on_the_results": {"notes": ["Sound, from the elastic constants by the DFT code's PBE+D3: in a polycrystal 6.05 km/s lengthwise and 3.34 in shear, from a bulk modulus of 85.6 GPa, a shear modulus of 44.0 GPa and a density of 3.94 g/cm³. Its acoustic impedance is 23.8 MRayl.", "The three waves' speeds in km/s are 7.77, 5.00 and 2.29 along a; 8.11, 5.00 and 1.62 along b; 5.41, 2.99 and 2.56 along c. Over all directions they range from 1.62 to 8.14.", "Debye temperature: 444 K, from a mean speed of 3.35 km/s, which is over the single crystal's directions and weights the slowest waves most.", "Cahill's model gives 1.18 W/(m K) at 300 K for the conductivity that its lattice would have as a glass, which is roughly the least that it could have.", "In PBE+D3 it is a metal, whose electrons carry and scatter heat, so Slack's estimate is left out."]}, "run_times": {"this_calculation": ["PBE+D3 relaxation in a fixed cell for the elastic constants, 13 runs (28 atoms, 360 k-points, spin-polarised): from 2.3 min (3 steps) to 11 min (10 steps) on 16 vCPUs, summing to 81 min."]}}